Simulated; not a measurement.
{"formula": "Sr6CdHf(BO3)6", "space_group": "R-3", "property": "Bader charges", "method": {"name": "r²SCAN, with Bader's analysis of the density", "program": "our DFT code", "known_error": "In our tests on over 100 crystals, our DFT code's and VASP's mean charges of an element differed by 0.01 e in the median, and by about 0.3 e at most, in perchlorates, where our DFT code's match a calculation with all the electrons."}, "notes": ["Sites are numbered by element in the order of the structure's list, and are given only where an element's atoms differ by 0.05 e or more.", "A Bader charge is not an oxidation state: in a salt it's usually smaller, and in an alloy it also counts how the atoms share the space.", "Our own script averages the atoms' charges, and gives any maximum of the density on a bond between two like atoms of a non-metal or metalloid to those atoms.", "The values leave out spin–orbit coupling.", "The remaining notes are on the crystal's structure and ground state.", "The gap in r²SCAN is typically 20 to 30% too narrow, by our tests."], "values": {"mean_charges_e": {"Sr": 1.66, "Cd": 1.38, "Hf": 2.73, "B": 2.4, "O": -1.58}, "charges_of_unlike_sites_e": {"O1": -1.61, "O2": -1.57, "O3": -1.56}, "mean_basin_volumes_Å3": {"Sr": 16.5, "Cd": 14.5, "Hf": 9.6, "B": 1.5, "O": 15.0}}, "structure": {"cell": {"a": 12.229, "c": 9.318}, "sites": [["Sr", "18f", 0.0343, 0.467, 0.3125], ["Cd", "3a", 0, 0, 0], ["Hf", "3b", 0, 0, 0.5], ["B", "18f", 0.0599, 0.1947, 0.2364], ["O", "18f", 0.0092, 0.265, 0.1883], ["O", "18f", 0.031, 0.8666, 0.1533], ["O", "18f", 0.0443, 0.1591, 0.3817]], "relaxed_in": "r²SCAN", "starting_structure": "a calculated one from the Materials Cloud three-dimensional crystals database, as copied in the data set Massive Atomic Diversity"}, "ground_state": {"method": "r²SCAN", "program": "our DFT code", "energy_above_hull_meV_per_atom": 0, "magnetic_order": "none"}, "run_times": {"this_property": ["Our DFT code, r²SCAN single point with Bader charges (32 atoms, 100 k-points): 24 s on 16 vCPUs (AMD EPYC)."]}}